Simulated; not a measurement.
{"pair": "Li–Pt", "atomic_numbers": [3, 78], "series": ["Short-range repulsion between Li and another atom", "Short-range repulsion between Pt and another atom"], "about": "The energy of two neutral atoms as they're pushed together, over that of the separate atoms in the same method. It sets how an ion scatters and slows in plasma etching, sputtering and implantation. Each value is that of the lowest electronic state found with the nuclei at rest. A real collision can be too fast to stay in that state, and can eject electrons, and in a solid the neighbours change the last few eV.", "method": "All-electron calculations in PySCF, spin-unrestricted, with scalar relativity (spin-free X2C), Gaussian nuclei, density fitting and no spin–orbit coupling. The basis is Dyall's uncontracted all-electron triple-zeta one, to which we added even-tempered diffuse functions, and d and f functions in its gaps. It has no counterpoise correction. Of the functionals, r²SCAN is the main one, and only ωB97M-V has a term for dispersion.", "search": "At each distance r²SCAN searched the spins and the numbers of filled σ, π, δ and φ orbitals, in the like double-zeta basis, with real orbitals and the symmetry C2v. It moved one electron at a time, tried the neighbouring distances' configurations and orbitals, and tried opposite spins on the two atoms. The other methods ranked up to twelve of its configurations within 2 eV of its lowest, in that basis. Its own lowest few and each of theirs were then run in the triple-zeta basis, where each method gives its lowest. They all start from r²SCAN's orbitals, so they can miss a state that it puts higher or lacks, as where Hartree–Fock would part the two spins further, or slide into another of the same symmetry. No solution's stability was tested, so one may be a saddle point, and too high. For each free atom, up to eight within 2 eV were run in every method. A d-block atom was also run from every high-spin filling of its s and d orbitals, and of their hybrids. Under about 100 eV, Hartree–Fock then made a like search of its own for the pair, and gives the lower of its two results. MP2 and CCSD(T) weren't run on that search's states.", "correlated_methods": "CCSD(T) is unrestricted MP2 in the triple-zeta basis, plus the difference between CCSD(T) and MP2 in the double-zeta one, without its highest empty orbitals. For the pair it's the lowest over the configurations that are lowest in r²SCAN, ωB97M-V or MP2. A run with an amplitude over 0.6 has broken down, and isn't counted, for the pair or for an atom. CCSD(T) also needs the same Hartree–Fock determinant in both bases. So under 100 eV it isn't given where a jump in the difference between their MP2 correlation energies suggests otherwise, as at about 0.2% of points. MP2 and CCSD(T) correlate the outer 35 of the 81 electrons, and are given only at distances where a gap still lies between those and the rest. In MP2 tests of four heavy pairs that freeze shallow shells, that raised the repulsion by up to 4% at 20 to 110 eV, and by up to 16% at a few eV.", "formulas": "ZBL, Kr–C and Molière aren't calculations of this pair. They're the general screened Coulomb formulas that simulators of sputtering and implantation use, with the last two on Firsov's screening length, as in SDTrimSP's manual (Mutzke et al., report IPP 2019-02).", "numerical_checks": "A sample of 89 pairs was searched again, about twice as widely. Atoms with open d shells are the hardest to search, and there is one such atom in 39 of those pairs, and two in 14. Of the sample's 1845 distances, the second search was over 0.05 eV lower at 5 (at worst by 0.08 eV, for Mg–La at 2.2 Å, or 4% of its energy of 2.11 eV), and the first at 4 (at worst by 0.12 eV, for Br–Zr at 2 Å, or 7.1% of its energy of -1.67 eV). At 24 test geometries of 12 pairs, a much finer grid, exact integrals on the same density, and dropping fewer nearly dependent functions each moved r²SCAN's repulsion by at most 0.004 eV, and at most 0.7%.", "lab_check": "This sort of pair hasn't been checked against measurements, which we have only for pairs of noble gases. Pairs of noble gases missed our check against 26 curves of 14 pairs, which were fitted to the scattering of fast beams between 1954 and 1974, and mostly come from one review (Leonas, Sov. Phys. Usp. 15, 266 (1973)). At the middles of those curves, from 0.4 to 78 eV, r²SCAN's closest approach is off by a mean 5.4% (the mark was 5%, the signed mean is +3.7% and the worst 13%), CCSD(T)'s by 5.4% and the ZBL formula's by 9.7%. In its changes between pairs, of a mean 0.61 Å, r²SCAN is off by 21% (the mark was a third), with the right sign in 219 of the 222 over 0.1 Å.", "doubts": ["All the methods lack spin–orbit coupling, which is strong in Pt. In rough tests of six pairs with W, Pt, Pb or Bi (smeared r²SCAN without spin, in the double-zeta basis), it raised the repulsion by 8 to 48% at 2 to 5 eV, and moved it by up to 5% near 35 eV, and by at most 0.6% over 200 eV. So the last few eV are probably too low, and the free atom's spin needn't be the real one's."], "free_atoms_in_r²SCAN": {"Li": {"spin": 1, "highest_filled_level_eV": -3.26}, "Pt": {"spin": 2, "highest_filled_level_eV": -5.54}}, "energies_eV": [{"distance_Å": 0.125, "r²SCAN": 9660.0, "LDA": 9656.5, "PBE0": 9658.4, "ωB97M-V": 9659.0, "Hartree–Fock": 9658.5, "MP2": 9656.4, "CCSD(T)": 9656.8, "ZBL": 10692.7, "Kr–C": 10007.5, "Molière": 9592.5}, {"distance_Å": 0.15, "r²SCAN": 6859.6, "LDA": 6856.9, "PBE0": 6858.4, "ωB97M-V": 6858.8, "Hartree–Fock": 6858.0, "MP2": 6855.8, "CCSD(T)": 6856.2, "ZBL": 7722.1, "Kr–C": 7174.5, "Molière": 6894.6}, {"distance_Å": 0.2, "r²SCAN": 3786.6, "LDA": 3785.1, "PBE0": 3786.2, "ωB97M-V": 3786.3, "Hartree–Fock": 3785.1, "MP2": 3782.6, "CCSD(T)": 3783.0, "ZBL": 4427.8, "Kr–C": 4083.1, "Molière": 3969.6}, {"distance_Å": 0.25, "r²SCAN": 2313.0, "LDA": 2311.3, "PBE0": 2312.9, "ωB97M-V": 2313.2, "Hartree–Fock": 2312.6, "MP2": 2309.6, "CCSD(T)": 2310.1, "ZBL": 2757.9, "Kr–C": 2536.6, "Molière": 2522.3}, {"distance_Å": 0.3, "r²SCAN": 1518.6, "LDA": 1516.4, "PBE0": 1518.6, "ωB97M-V": 1519.1, "Hartree–Fock": 1519.7, "MP2": 1515.9, "CCSD(T)": 1516.5, "ZBL": 1816.2, "Kr–C": 1667.7, "Molière": 1711.8}, {"distance_Å": 0.35, "r²SCAN": 1039.2, "LDA": 1036.8, "PBE0": 1039.4, "ωB97M-V": 1039.8, "Hartree–Fock": 1041.3, "MP2": 1036.9, "CCSD(T)": 1037.8, "ZBL": 1246.4, "Kr–C": 1141.4, "Molière": 1216.1}, {"distance_Å": 0.4, "r²SCAN": 728.4, "LDA": 726.2, "PBE0": 728.7, "ωB97M-V": 728.9, "Hartree–Fock": 730.8, "MP2": 726.2, "CCSD(T)": 727.2, "ZBL": 883.3, "Kr–C": 805.4, "Molière": 892.5}, {"distance_Å": 0.45, "r²SCAN": 520.6, "LDA": 518.5, "PBE0": 520.9, "ωB97M-V": 521.1, "Hartree–Fock": 522.9, "MP2": 518.6, "CCSD(T)": 519.4, "ZBL": 642.5, "Kr–C": 582.4, "Molière": 670.6}, {"distance_Å": 0.5, "r²SCAN": 379.2, "LDA": 377.2, "PBE0": 379.5, "ωB97M-V": 379.6, "Hartree–Fock": 381.3, "MP2": 377.4, "CCSD(T)": 378.1, "ZBL": 477.4, "Kr–C": 429.7, "Molière": 512.7}, {"distance_Å": 0.6, "r²SCAN": 211.5, "LDA": 209.5, "PBE0": 211.8, "ωB97M-V": 211.9, "Hartree–Fock": 213.6, "MP2": 210.2, "CCSD(T)": 210.8, "ZBL": 277.4, "Kr–C": 245.6, "Molière": 311.0}, {"distance_Å": 0.7, "r²SCAN": 123.7, "LDA": 121.7, "PBE0": 123.9, "ωB97M-V": 124.0, "Hartree–Fock": 125.9, "MP2": 122.9, "CCSD(T)": 123.2, "ZBL": 169.7, "Kr–C": 147.8, "Molière": 195.2}, {"distance_Å": 0.8, "r²SCAN": 73.91, "LDA": 71.97, "PBE0": 74.1, "ωB97M-V": 74.28, "Hartree–Fock": 76.24, "MP2": 73.38, "CCSD(T)": 73.73, "ZBL": 107.9, "Kr–C": 92.45, "Molière": 125.3}, {"distance_Å": 0.9, "r²SCAN": 44.48, "LDA": 42.66, "PBE0": 44.65, "ωB97M-V": 44.82, "Hartree–Fock": 46.79, "MP2": 44.01, "CCSD(T)": 44.37, "ZBL": 70.69, "Kr–C": 59.57, "Molière": 81.77}, {"distance_Å": 1.0, "r²SCAN": 26.76, "LDA": 25.11, "PBE0": 26.95, "ωB97M-V": 27.07, "Hartree–Fock": 29.06, "MP2": 26.26, "CCSD(T)": 26.65, "ZBL": 47.41, "Kr–C": 39.27, "Molière": 54.05}, {"distance_Å": 1.1, "r²SCAN": 16.0, "LDA": 14.53, "PBE0": 16.22, "ωB97M-V": 16.31, "Hartree–Fock": 18.31, "MP2": 15.51, "CCSD(T)": 15.91, "ZBL": 32.45, "Kr–C": 26.34, "Molière": 36.1}, {"distance_Å": 1.2, "r²SCAN": 9.42, "LDA": 8.107, "PBE0": 9.663, "ωB97M-V": 9.727, "Hartree–Fock": 11.75, "MP2": 8.97, "CCSD(T)": 9.36, "ZBL": 22.59, "Kr–C": 17.92, "Molière": 24.31}, {"distance_Å": 1.3, "r²SCAN": 5.344, "LDA": 4.145, "PBE0": 5.598, "ωB97M-V": 5.639, "Hartree–Fock": 7.713, "MP2": 4.91, "CCSD(T)": 5.319, "ZBL": 15.97, "Kr–C": 12.32, "Molière": 16.49}, {"distance_Å": 1.4, "r²SCAN": 2.766, "LDA": 1.649, "PBE0": 3.015, "ωB97M-V": 3.032, "Hartree–Fock": 5.169, "MP2": 2.31, "CCSD(T)": 2.751, "ZBL": 11.45, "Kr–C": 8.543, "Molière": 11.25}, {"distance_Å": 1.5, "r²SCAN": 1.093, "LDA": 0.032, "PBE0": 1.32, "ωB97M-V": 1.307, "Hartree–Fock": 3.458, "MP2": 0.732, "CCSD(T)": 1.061, "ZBL": 8.319, "Kr–C": 5.966, "Molière": 7.713}, {"distance_Å": 1.6, "r²SCAN": -0.081, "LDA": -1.054, "PBE0": 0.152, "ωB97M-V": 0.111, "Hartree–Fock": 2.001, "MP2": -0.371, "CCSD(T)": -0.145, "ZBL": 6.115, "Kr–C": 4.191, "Molière": 5.313}, {"distance_Å": 1.8, "r²SCAN": -1.948, "LDA": -2.592, "PBE0": -1.614, "ωB97M-V": -1.608, "Hartree–Fock": 0.084, "MP2": -2.156, "CCSD(T)": -2.033, "ZBL": 3.413, "Kr–C": 2.096, "Molière": 2.549}], "closest_approach": {"about": "The turning point of a head-on collision with that energy in the centre-of-mass frame, by interpolating each method's energies.", "values": [{"energy_eV": 1, "distance_Å": {"r²SCAN": 1.507, "LDA": 1.435, "PBE0": 1.525, "ωB97M-V": 1.523, "Hartree–Fock": 1.668, "MP2": 1.48, "CCSD(T)": 1.504, "ZBL": 2.268, "Kr–C": 2.018, "Molière": 2.06}, "formulas'_errors_in_%_of_r²SCAN's_distance": {"ZBL": 50.5, "Kr–C": 33.9, "Molière": 36.7}, "of_the_methods_but_Hartree–Fock": {"spread_in_%_of_r²SCAN's_distance": 5.9, "against_ZBL": "all stop the atoms closer together"}}, {"energy_eV": 3, "distance_Å": {"r²SCAN": 1.389, "LDA": 1.34, "PBE0": 1.401, "ωB97M-V": 1.402, "Hartree–Fock": 1.531, "MP2": 1.368, "CCSD(T)": 1.388, "ZBL": 1.846, "Kr–C": 1.696, "Molière": 1.755}, "formulas'_errors_in_%_of_r²SCAN's_distance": {"ZBL": 32.9, "Kr–C": 22.1, "Molière": 26.4}, "of_the_methods_but_Hartree–Fock": {"spread_in_%_of_r²SCAN's_distance": 4.4, "against_ZBL": "all stop the atoms closer together"}}, {"energy_eV": 10, "distance_Å": {"r²SCAN": 1.189, "LDA": 1.165, "PBE0": 1.193, "ωB97M-V": 1.195, "Hartree–Fock": 1.238, "MP2": 1.181, "CCSD(T)": 1.188, "ZBL": 1.442, "Kr–C": 1.357, "Molière": 1.431}, "formulas'_errors_in_%_of_r²SCAN's_distance": {"ZBL": 21.3, "Kr–C": 14.1, "Molière": 20.4}, "of_the_methods_but_Hartree–Fock": {"spread_in_%_of_r²SCAN's_distance": 2.5, "against_ZBL": "all stop the atoms closer together"}}, {"energy_eV": 30, "distance_Å": {"r²SCAN": 0.977, "LDA": 0.967, "PBE0": 0.979, "ωB97M-V": 0.98, "Hartree–Fock": 0.993, "MP2": 0.974, "CCSD(T)": 0.977, "ZBL": 1.121, "Kr–C": 1.067, "Molière": 1.147}, "formulas'_errors_in_%_of_r²SCAN's_distance": {"ZBL": 14.7, "Kr–C": 9.2, "Molière": 17.3}, "of_the_methods_but_Hartree–Fock": {"spread_in_%_of_r²SCAN's_distance": 1.3, "against_ZBL": "all stop the atoms closer together"}}, {"energy_eV": 100, "distance_Å": {"r²SCAN": 0.741, "LDA": 0.737, "PBE0": 0.741, "ωB97M-V": 0.742, "Hartree–Fock": 0.745, "MP2": 0.74, "CCSD(T)": 0.74, "ZBL": 0.818, "Kr–C": 0.783, "Molière": 0.852}, "formulas'_errors_in_%_of_r²SCAN's_distance": {"ZBL": 10.3, "Kr–C": 5.7, "Molière": 15.0}, "of_the_methods_but_Hartree–Fock": {"spread_in_%_of_r²SCAN's_distance": 0.6, "against_ZBL": "all stop the atoms closer together"}}, {"energy_eV": 300, "distance_Å": {"r²SCAN": 0.539, "LDA": 0.538, "PBE0": 0.539, "ωB97M-V": 0.539, "Hartree–Fock": 0.54, "MP2": 0.538, "CCSD(T)": 0.538, "ZBL": 0.585, "Kr–C": 0.563, "Molière": 0.608}, "formulas'_errors_in_%_of_r²SCAN's_distance": {"ZBL": 8.5, "Kr–C": 4.5, "Molière": 12.7}, "of_the_methods_but_Hartree–Fock": {"spread_in_%_of_r²SCAN's_distance": 0.2, "against_ZBL": "all stop the atoms closer together"}}, {"energy_eV": 1000, "distance_Å": {"r²SCAN": 0.3553, "LDA": 0.3549, "PBE0": 0.3553, "ωB97M-V": 0.3553, "Hartree–Fock": 0.3556, "MP2": 0.355, "CCSD(T)": 0.3551, "ZBL": 0.3815, "Kr–C": 0.3685, "Molière": 0.3811}, "formulas'_errors_in_%_of_r²SCAN's_distance": {"ZBL": 7.4, "Kr–C": 3.7, "Molière": 7.3}, "of_the_methods_but_Hartree–Fock": {"spread_in_%_of_r²SCAN's_distance": 0.1, "against_ZBL": "all stop the atoms closer together"}}, {"energy_eV": 3000, "distance_Å": {"r²SCAN": 0.2226, "LDA": 0.2225, "PBE0": 0.2226, "ωB97M-V": 0.2226, "Hartree–Fock": 0.2225, "MP2": 0.2224, "CCSD(T)": 0.2225, "ZBL": 0.2406, "Kr–C": 0.2316, "Molière": 0.2298}, "formulas'_errors_in_%_of_r²SCAN's_distance": {"ZBL": 8.1, "Kr–C": 4.0, "Molière": 3.3}, "of_the_methods_but_Hartree–Fock": {"spread_in_%_of_r²SCAN's_distance": 0.1, "against_ZBL": "all stop the atoms closer together"}}]}, "momentum_transfer_cross_section": {"about": "The classical scattering integral of 1 − cos θ over the impact area, at that energy in the centre-of-mass frame, by our own quadrature. A calculated curve counts only where it's positive, so the pair's attraction is left out. The nuclear stopping is the energy that the moving atom loses to one at rest, integrated over the impact area, and so is that area times half its loss in a head-on collision. It's for the elements' mean masses, and leaves out electronic stopping.", "values": [{"energy_eV": 100, "area_Å²": {"r²SCAN": 2.08, "LDA": 2.06, "PBE0": 2.08, "ωB97M-V": 2.09, "Hartree–Fock": 2.11, "MP2": 2.08, "CCSD(T)": 2.08, "ZBL": 2.57, "Kr–C": 2.35, "Molière": 2.77}, "formulas'_errors_in_%_of_r²SCAN's_area": {"ZBL": 23.5, "Kr–C": 13.0, "Molière": 33.2}, "nuclear_stopping": {"Li on Pt": {"energy_in_the_laboratory_eV": 104, "eV_Å²": {"r²SCAN": 14.3, "ZBL": 17.7}}, "Pt on Li": {"energy_in_the_laboratory_eV": 2911, "eV_Å²": {"r²SCAN": 402.0, "ZBL": 497.0}}}}, {"energy_eV": 300, "area_Å²": {"r²SCAN": 1.16, "LDA": 1.15, "PBE0": 1.16, "ωB97M-V": 1.16, "Hartree–Fock": 1.16, "MP2": 1.15, "CCSD(T)": 1.15, "ZBL": 1.37, "Kr–C": 1.27, "Molière": 1.5}, "formulas'_errors_in_%_of_r²SCAN's_area": {"ZBL": 18.5, "Kr–C": 9.4, "Molière": 29.4}, "nuclear_stopping": {"Li on Pt": {"energy_in_the_laboratory_eV": 311, "eV_Å²": {"r²SCAN": 23.9, "ZBL": 28.3}}, "Pt on Li": {"energy_in_the_laboratory_eV": 8733, "eV_Å²": {"r²SCAN": 670.0, "ZBL": 795.0}}}}, {"energy_eV": 1000, "area_Å²": {"r²SCAN": 0.533, "LDA": 0.532, "PBE0": 0.533, "ωB97M-V": 0.533, "Hartree–Fock": 0.534, "MP2": 0.532, "CCSD(T)": 0.532, "ZBL": 0.616, "Kr–C": 0.574, "Molière": 0.642}, "formulas'_errors_in_%_of_r²SCAN's_area": {"ZBL": 15.6, "Kr–C": 7.7, "Molière": 20.5}, "nuclear_stopping": {"Li on Pt": {"energy_in_the_laboratory_eV": 1036, "eV_Å²": {"r²SCAN": 36.6, "ZBL": 42.4}}, "Pt on Li": {"energy_in_the_laboratory_eV": 29110, "eV_Å²": {"r²SCAN": 1030.0, "ZBL": 1190.0}}}}, {"energy_eV": 3000, "area_Å²": {"r²SCAN": 0.227, "LDA": 0.227, "PBE0": 0.227, "ωB97M-V": 0.227, "Hartree–Fock": 0.227, "MP2": 0.226, "CCSD(T)": 0.227, "ZBL": 0.263, "Kr–C": 0.245, "Molière": 0.252}, "formulas'_errors_in_%_of_r²SCAN's_area": {"ZBL": 16.1, "Kr–C": 8.0, "Molière": 11.1}, "nuclear_stopping": {"Li on Pt": {"energy_in_the_laboratory_eV": 3107, "eV_Å²": {"r²SCAN": 46.7, "ZBL": 54.3}}, "Pt on Li": {"energy_in_the_laboratory_eV": 87330, "eV_Å²": {"r²SCAN": 1310.0, "ZBL": 1530.0}}}}]}, "electronic_states": {"about": "In r²SCAN. The screening is the energy as a share of the bare nuclei's repulsion. The spin is the excess of electrons with one spin over those with the other, or 2S. Where S² is well over S(S + 1), the determinant mixes several spin states, and its spin needn't be the true ground state's. Other methods' spins are given where their lowest configuration's differs. A dipole is positive if the second atom's end is. The next configuration's energy is over the lowest's, and is given only where one that was run lies within 1 eV. It has to differ in its numbers of σ, π, δ or φ electrons, or of doubly filled orbitals.", "values": [{"distance_Å": 0.125, "screening": 0.358, "electrons": "29 σ, 32 π, 16 δ, 4 φ", "spin": 1, "S²": 0.75, "highest_filled_level_eV": -3.02, "dipole_D": -0.47, "next_configuration_eV": 0.36, "starts_tried": 5}, {"distance_Å": 0.15, "screening": 0.305, "electrons": "29 σ, 32 π, 16 δ, 4 φ", "spin": 1, "S²": 0.75, "highest_filled_level_eV": -3.05, "dipole_D": -0.48, "next_configuration_eV": 0.44, "starts_tried": 6}, {"distance_Å": 0.2, "screening": 0.225, "electrons": "29 σ, 32 π, 16 δ, 4 φ", "spin": 1, "S²": 0.75, "highest_filled_level_eV": -3.09, "dipole_D": -0.57, "next_configuration_eV": 0.53, "starts_tried": 6}, {"distance_Å": 0.25, "screening": 0.172, "electrons": "29 σ, 32 π, 16 δ, 4 φ", "spin": 1, "S²": 0.75, "highest_filled_level_eV": -3.11, "dipole_D": -0.7, "next_configuration_eV": 0.6, "starts_tried": 6}, {"distance_Å": 0.3, "screening": 0.135, "electrons": "29 σ, 32 π, 16 δ, 4 φ", "spin": 1, "S²": 0.75, "highest_filled_level_eV": -3.16, "dipole_D": -0.85, "next_configuration_eV": 0.76, "starts_tried": 6}, {"distance_Å": 0.35, "screening": 0.108, "electrons": "29 σ, 32 π, 16 δ, 4 φ", "spin": 1, "S²": 0.75, "highest_filled_level_eV": -3.24, "dipole_D": -0.93, "next_configuration_eV": 0.97, "starts_tried": 6}, {"distance_Å": 0.4, "screening": 0.0865, "electrons": "29 σ, 32 π, 16 δ, 4 φ", "spin": 1, "S²": 0.75, "highest_filled_level_eV": -3.34, "dipole_D": -0.9, "starts_tried": 6}, {"distance_Å": 0.45, "screening": 0.0695, "electrons": "29 σ, 32 π, 16 δ, 4 φ", "spin": 1, "S²": 0.75, "highest_filled_level_eV": -3.41, "dipole_D": -0.82, "starts_tried": 6}, {"distance_Å": 0.5, "screening": 0.0563, "electrons": "29 σ, 32 π, 16 δ, 4 φ", "spin": 1, "S²": 0.75, "highest_filled_level_eV": -3.48, "dipole_D": -0.75, "starts_tried": 6}, {"distance_Å": 0.6, "screening": 0.0377, "electrons": "29 σ, 32 π, 16 δ, 4 φ", "spin": 1, "S²": 0.75, "highest_filled_level_eV": -3.62, "dipole_D": -0.75, "starts_tried": 6}, {"distance_Å": 0.7, "screening": 0.0257, "electrons": "29 σ, 32 π, 16 δ, 4 φ", "spin": 1, "S²": 0.75, "highest_filled_level_eV": -3.77, "dipole_D": -0.99, "starts_tried": 6}, {"distance_Å": 0.8, "screening": 0.0175, "electrons": "29 σ, 32 π, 16 δ, 4 φ", "spin": 1, "S²": 0.75, "highest_filled_level_eV": -3.93, "dipole_D": -1.5, "starts_tried": 6}, {"distance_Å": 0.9, "screening": 0.0119, "electrons": "29 σ, 32 π, 16 δ, 4 φ", "spin": 1, "S²": 0.75, "highest_filled_level_eV": -4.1, "dipole_D": -2.12, "starts_tried": 6}, {"distance_Å": 1.0, "screening": 0.00794, "electrons": "29 σ, 32 π, 16 δ, 4 φ", "spin": 1, "S²": 0.75, "highest_filled_level_eV": -4.34, "dipole_D": -2.57, "starts_tried": 6}, {"distance_Å": 1.1, "screening": 0.00522, "electrons": "29 σ, 32 π, 16 δ, 4 φ", "spin": 1, "S²": 0.76, "highest_filled_level_eV": -4.68, "dipole_D": -2.72, "starts_tried": 6}, {"distance_Å": 1.2, "screening": 0.00335, "electrons": "29 σ, 32 π, 16 δ, 4 φ", "spin": 1, "S²": 0.76, "highest_filled_level_eV": -5.03, "dipole_D": -2.73, "starts_tried": 7}, {"distance_Å": 1.3, "screening": 0.00206, "electrons": "29 σ, 32 π, 16 δ, 4 φ", "spin": 1, "S²": 0.75, "highest_filled_level_eV": -5.31, "dipole_D": -2.76, "starts_tried": 7}, {"distance_Å": 1.4, "screening": 0.00115, "electrons": "29 σ, 32 π, 16 δ, 4 φ", "spin": 1, "S²": 0.75, "highest_filled_level_eV": -5.39, "dipole_D": -2.84, "starts_tried": 8}, {"distance_Å": 1.5, "screening": 0.000487, "electrons": "29 σ, 32 π, 16 δ, 4 φ", "spin": 1, "S²": 0.75, "highest_filled_level_eV": -5.02, "dipole_D": -2.97, "next_configuration_eV": 0.44, "starts_tried": 13}, {"distance_Å": 1.6, "screening": -3.86e-05, "electrons": "30 σ, 32 π, 15 δ, 4 φ", "spin": 1, "S²": 0.76, "highest_filled_level_eV": -5.3, "dipole_D": -3.86, "next_configuration_eV": 0.06, "starts_tried": 13}, {"distance_Å": 1.8, "screening": -0.00104, "electrons": "30 σ, 32 π, 15 δ, 4 φ", "spin": 1, "S²": 0.76, "highest_filled_level_eV": -5.08, "dipole_D": -4.21, "next_configuration_eV": 0.32, "starts_tried": 13}]}, "convergence_with_the_basis": [{"distance_Å": 0.2, "r²SCAN_eV": {"double_zeta": 3799.4, "triple_zeta": 3786.6, "quadruple_zeta": 3783.5}, "triple_over_quadruple_in_%": 0.1}, {"distance_Å": 0.5, "r²SCAN_eV": {"double_zeta": 381.3, "triple_zeta": 379.2, "quadruple_zeta": 378.8}, "triple_over_quadruple_in_%": 0.1}, {"distance_Å": 1.0, "r²SCAN_eV": {"double_zeta": 27.19, "triple_zeta": 26.76, "quadruple_zeta": 26.69}, "triple_over_quadruple_in_%": 0.2}, {"distance_Å": 1.4, "r²SCAN_eV": {"double_zeta": 2.947, "triple_zeta": 2.766, "quadruple_zeta": 2.753}, "triple_over_quadruple_in_%": 0.5}], "against_VASP": {"about": "How close VASP's PAW files can come. These are other runs than those above: r²SCAN without spin and with Fermi smearing of 0.3 eV, for the pair and its atoms, so that both codes treat spin and occupations alike. The values are free energies. VASP had its PBE-made files, a cubic box of 11 Å and the stated cutoff. Its error is against PySCF with all electrons, and includes those of its frozen cores, its overlapping spheres, its cutoff and its box, and that of PySCF's basis. The box's reached 3.5% in tests with Cs, at 3 eV. VASP's error is given as a percentage only where the all-electron repulsion is over 3 eV. A null is a run that didn't converge or finish, as VASP's may not where its spheres overlap far.", "values": [{"distance_Å": 0.7, "all_electrons_eV": 124.0, "VASP_eV": {"Li and Pt at 400 eV": 29.95, "Li_sv and Pt_pv at 500 eV": -54.68, "Li_AE_GW and Pt_sv_GW at 900 eV": 149.0}, "error_in_%": {"Li and Pt at 400 eV": -75.8, "Li_sv and Pt_pv at 500 eV": -144.1, "Li_AE_GW and Pt_sv_GW at 900 eV": 20.2}}, {"distance_Å": 0.8, "all_electrons_eV": 74.29, "VASP_eV": {"Li and Pt at 400 eV": 17.54, "Li_sv and Pt_pv at 500 eV": -73.51, "Li_AE_GW and Pt_sv_GW at 900 eV": 87.28}, "error_in_%": {"Li and Pt at 400 eV": -76.4, "Li_sv and Pt_pv at 500 eV": -199.0, "Li_AE_GW and Pt_sv_GW at 900 eV": 17.5}}, {"distance_Å": 0.9, "all_electrons_eV": 44.92, "VASP_eV": {"Li and Pt at 400 eV": 10.82, "Li_sv and Pt_pv at 500 eV": -45.5, "Li_AE_GW and Pt_sv_GW at 900 eV": 51.01}, "error_in_%": {"Li and Pt at 400 eV": -75.9, "Li_sv and Pt_pv at 500 eV": -201.3, "Li_AE_GW and Pt_sv_GW at 900 eV": 13.6}}, {"distance_Å": 1.0, "all_electrons_eV": 27.26, "VASP_eV": {"Li and Pt at 400 eV": 7.401, "Li_sv and Pt_pv at 500 eV": -15.49, "Li_AE_GW and Pt_sv_GW at 900 eV": 29.67}, "error_in_%": {"Li and Pt at 400 eV": -72.8, "Li_sv and Pt_pv at 500 eV": -156.8, "Li_AE_GW and Pt_sv_GW at 900 eV": 8.8}}, {"distance_Å": 1.1, "all_electrons_eV": 16.51, "VASP_eV": {"Li and Pt at 400 eV": 5.572, "Li_sv and Pt_pv at 500 eV": 2.125, "Li_AE_GW and Pt_sv_GW at 900 eV": 17.27}, "error_in_%": {"Li and Pt at 400 eV": -66.3, "Li_sv and Pt_pv at 500 eV": -87.1, "Li_AE_GW and Pt_sv_GW at 900 eV": 4.6}}, {"distance_Å": 1.2, "all_electrons_eV": 9.896, "VASP_eV": {"Li and Pt at 400 eV": 4.26, "Li_sv and Pt_pv at 500 eV": 7.878, "Li_AE_GW and Pt_sv_GW at 900 eV": 10.16}, "error_in_%": {"Li and Pt at 400 eV": -57.0, "Li_sv and Pt_pv at 500 eV": -20.4, "Li_AE_GW and Pt_sv_GW at 900 eV": 2.6}}, {"distance_Å": 1.3, "all_electrons_eV": 5.745, "VASP_eV": {"Li and Pt at 400 eV": 3.027, "Li_sv and Pt_pv at 500 eV": 6.477, "Li_AE_GW and Pt_sv_GW at 900 eV": 5.91}, "error_in_%": {"Li and Pt at 400 eV": -47.3, "Li_sv and Pt_pv at 500 eV": 12.7, "Li_AE_GW and Pt_sv_GW at 900 eV": 2.9}}, {"distance_Å": 1.4, "all_electrons_eV": 3.034, "VASP_eV": {"Li and Pt at 400 eV": 1.797, "Li_sv and Pt_pv at 500 eV": 3.617, "Li_AE_GW and Pt_sv_GW at 900 eV": 3.158}, "error_in_%": {"Li and Pt at 400 eV": -40.8, "Li_sv and Pt_pv at 500 eV": 19.2, "Li_AE_GW and Pt_sv_GW at 900 eV": 4.1}}, {"distance_Å": 1.5, "all_electrons_eV": 1.155, "VASP_eV": {"Li and Pt at 400 eV": 0.617, "Li_sv and Pt_pv at 500 eV": 1.478, "Li_AE_GW and Pt_sv_GW at 900 eV": 1.234}}, {"distance_Å": 1.6, "all_electrons_eV": -0.205, "VASP_eV": {"Li and Pt at 400 eV": -0.432, "Li_sv and Pt_pv at 500 eV": -0.04, "Li_AE_GW and Pt_sv_GW at 900 eV": -0.161}}, {"distance_Å": 1.8, "all_electrons_eV": -1.913, "VASP_eV": {"Li and Pt at 400 eV": -1.951, "Li_sv and Pt_pv at 500 eV": -1.875, "Li_AE_GW and Pt_sv_GW at 900 eV": -1.901}}]}, "run_times": ["a free atom's levels in PySCF, in r²SCAN and then Hartree–Fock, to choose its frozen core, 2 runs (1 atoms): 3 to 10 s each on 16 vCPUs (AMD EPYC).", "all-electron runs of a free atom in PySCF: a search of its configurations in r²SCAN, and then LDA, PBE0, ωB97M-V, Hartree–Fock, MP2 and CCSD(T), 2 runs (1 atoms): 7 to 346 s each on 16 vCPUs (AMD EPYC).", "all-electron runs of the pair at each distance in PySCF: a search of its configurations in r²SCAN, and then LDA, PBE0, ωB97M-V, Hartree–Fock, MP2 and CCSD(T) (2 atoms): 1,564 s on 32 vCPUs (AMD EPYC).", "a search of the pair's configurations, in all-electron Hartree–Fock in PySCF (2 atoms): 991 s on 16 vCPUs (AMD EPYC).", "all-electron runs of a free atom in PySCF, from each high-spin filling of its s and d orbitals: r²SCAN, LDA, PBE0, ωB97M-V, Hartree–Fock, MP2 and CCSD(T) (1 atoms): 615 s on 16 vCPUs (AMD EPYC).", "all-electron r²SCAN single points without spin in PySCF, of the pair and its atoms (2 atoms): 69 s on 16 vCPUs (AMD EPYC)."]}